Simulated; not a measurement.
{"material": "amorphous Al₆₀B₄₀ oxide", "nominal_atomic_percent": {"Al": 24.0, "B": 16.0, "O": 60.0}, "how_its_cells_were_made": "The learned potential PET-MAD-S 1.6 cooled 6 melts of about 100 atoms (starting temperature 3000 to 3700 K) at 83 to 100 K/ps, with its pressure corrected to DFT's, to 45% of their starting temperature, and then to 300 K in a few ps. VASP, in r²SCAN+rVV10 without spin, then relaxed each glass's atoms and volume at 0 K. Springs kept the hot anions from pairing. So fast a quench leaves more disorder than a real glass has, and the composition may really crystallise or unmix.", "cell": "Number 6 of 6. One cell's values scatter about the glass's.", "atoms_in_the_cell": {"Al": 24, "B": 16, "O": 60}, "structure": {"method": "A learned potential's quench, last relaxed in r²SCAN+rVV10 by our DFT code.", "cubic_cell_side_angstrom": 10.425, "positions_angstrom": {"Al": [[6.31, 7.69, 4.33], [9.21, 6.26, 7.03], [6.96, 1.46, 8.79], [6.9, 2.54, 3.87], [1.04, 6.57, 0.74], [5.19, 9.21, 8.53], [3.61, 7.37, 9.86], [1.56, 0.68, 9.08], [5.6, 3.62, 6.91], [0.86, 3.47, 1.96], [4.56, 9.65, 2.76], [8.45, 5.31, 4.11], [4.57, 6.56, 2.01], [4.26, 9.2, 5.62], [8.31, 0.94, 6.39], [3.01, 5.36, 4.95], [0.38, 7.25, 3.57], [7.27, 4.87, 8.64], [4.59, 6.4, 7.01], [5.58, 4.69, 4.44], [0.54, 8.41, 8.76], [9.1, 10.35, 9.49], [1.5, 7.35, 6.01], [3.76, 3.78, 2.63]], "B": [[5.19, 1.0, 6.88], [1.49, 1.96, 6.68], [8.88, 6.55, 1.62], [3.8, 4.61, 10.38], [3.0, 2.36, 0.32], [9.29, 8.61, 5.65], [4.95, 10.32, 0.14], [7.62, 10.21, 3.7], [1.48, 3.15, 4.51], [7.95, 7.98, 8.63], [2.35, 8.32, 1.99], [8.58, 3.06, 2.09], [7.76, 0.82, 1.47], [1.95, 9.98, 6.55], [9.05, 3.84, 6.46], [6.69, 6.21, 0.56]], "O": [[5.57, 0.49, 9.45], [7.91, 10.22, 2.33], [0.06, 8.29, 4.93], [9.01, 2.57, 6.13], [7.04, 5.1, 10.34], [8.52, 7.51, 5.95], [1.86, 0.77, 6.0], [5.18, 0.21, 1.43], [4.21, 5.6, 3.53], [1.56, 6.34, 4.46], [4.56, 2.15, 6.82], [6.86, 8.74, 8.62], [9.15, 8.64, 8.95], [2.84, 9.41, 2.51], [0.34, 10.15, 9.88], [4.77, 10.22, 4.36], [5.49, 6.88, 0.48], [1.32, 5.06, 1.53], [9.37, 6.38, 3.0], [4.24, 9.2, 10.11], [9.17, 9.87, 6.09], [7.42, 9.01, 4.23], [7.53, 2.1, 2.0], [9.71, 6.64, 0.6], [5.34, 3.26, 3.29], [9.36, 4.96, 5.57], [1.02, 7.91, 2.09], [8.21, 3.81, 3.21], [0.35, 7.18, 7.37], [2.65, 3.8, 4.08], [8.08, 6.64, 8.4], [2.69, 1.15, 10.27], [2.58, 2.72, 1.64], [0.56, 2.89, 3.6], [1.26, 1.98, 7.99], [5.17, 7.67, 5.71], [8.59, 0.97, 8.23], [7.57, 0.97, 4.44], [3.49, 5.61, 9.57], [3.65, 3.28, 10.0], [5.89, 5.32, 7.61], [4.33, 7.68, 8.23], [6.66, 3.54, 5.37], [6.57, 0.9, 6.98], [2.87, 6.33, 6.47], [8.84, 4.5, 7.68], [1.61, 9.69, 7.86], [4.55, 10.16, 7.1], [1.66, 7.53, 9.78], [5.22, 7.97, 2.93], [7.94, 0.71, 0.14], [4.48, 4.72, 5.83], [1.38, 3.06, 5.88], [6.82, 5.97, 4.23], [9.67, 3.07, 1.34], [6.64, 3.14, 8.41], [3.09, 7.32, 1.33], [2.48, 8.91, 5.83], [7.53, 6.66, 1.59], [4.24, 4.82, 1.26]]}}, "density": {"method": "The volume that VASP's r²SCAN+rVV10 gave after the learned potential's quench.", "known_error": "It was 4% from the measured density (root mean square) in 45 oxide glasses and dense films.", "g_per_cm3": 2.61}, "thermal_conductivity": {"method": "Calculated by the harmonic theory of Allen and Feldman, in r²SCAN+rVV10 without spin, by our plane-wave PAW DFT code. That relaxed the cell's atoms again at its volume, to 0.003 eV/Å, and found its force constants by perturbation theory, at 500 eV and Γ. They were interpolated to 4×4×4 wavevectors, with the long-ranged forces of the Born charges. A mode's diffusivity sums its couplings to the others by the heat flux, and we gave that sum's delta function a Gaussian's standard deviation of 1.7 meV, which is four spacings of the lower half of the modes. The modes have Bose–Einstein statistics, and the structure is frozen at every temperature. Anharmonicity, the long free paths of sound waves, any electrons' heat and a film's interfaces are left out.", "known_error": "It usually reads low, and it failed its check on films. For about 55 bulk oxide glasses at room temperature, it gave a median 0.8 of the measured value, and 0.65 to 1.1 for eight in ten. About a quarter of those were measured as diffusivities, which we multiplied by our own heat capacities. For 19 oxide and nitride films the median was 0.8 too, but that range was 0.5 to 1.6, and it predicted the changes between one laboratory's films no better than assuming none. In–Zn and In–Ga–Zn oxides read 0.45 to 0.75, and no oxide of Hf or Zr could be checked. Other temperatures are nearly unchecked, and the cold values can be much lower still, as Si₃N₄'s was at 100 K.", "at_300_k_w_per_m_k": 0.965, "along_x_y_and_z_at_300_k_w_per_m_k": [0.927, 1.05, 0.914], "by_temperature_w_per_m_k": {"100 K": 0.406, "150 K": 0.607, "200 K": 0.761, "250 K": 0.877, "300 K": 0.965, "400 K": 1.08, "500 K": 1.16, "600 K": 1.2}}, "dielectric_response": {"method": "Perturbation theory in r²SCAN+rVV10 by our DFT code, on a shifted 2×2×2 mesh, with the ions' part from the harmonic modes at Γ. One soft mode can dominate that part in a cell.", "known_error": "These weren't themselves checked against measurements. In 356 oxide cells both constants were a median 2% above those of a method in VASP, whose static constant erred by about 25% against measured oxides. That one was 1.6 to 1.8 times too high for five of nine films with much La or Zr, and only 0.4 to 0.6 of the four highest measured constants, those of Nb₂O₅, SrTa₂O₆, LaLuO₃ and a bismuth borate.", "electronic_dielectric_constant": 2.51, "static_dielectric_constant": 5.96, "mean_born_charges_e": {"Al": 2.75, "B": 2.18, "O": -1.68}}, "run_times": ["r²SCAN+rVV10 relaxation, perturbation theory with a field and Allen–Feldman sums in our DFT code (100 atoms): 347 s on 16 vCPUs (AMD EPYC)."]}